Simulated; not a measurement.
{"formula": "LaF3", "space_group": "P-3c1", "property": "a calculation that gave no result", "of": {"calculation": "a search for hops in a learned potential", "settings": {"ion": "F", "by": "interstitial"}}, "method": {"name": "a search for hops in a learned potential, for the crystal as relaxed in r²SCAN", "program": "UPET 0.3.1, and the DFT code"}, "notes": ["The remaining notes are on the crystal's structure and ground state.", "The gap of a halide in r²SCAN is typically 25 to 35% too narrow, by our tests."], "structure": {"cell": {"a": 7.184, "c": 7.35}, "sites": [["La", "6f", 0.3419, 0, 0.25], ["F", "2a", 0, 0, 0.25], ["F", "4d", "1/3", "2/3", 0.1828], ["F", "12g", 0.0562, 0.3678, 0.9187]], "relaxed_in": "r²SCAN", "starting_structure": "a measured one from the Crystallography Open Database"}, "ground_state": {"method": "r²SCAN", "program": "dft", "energy_above_hull_meV_per_atom": 0, "magnetic_order": "none"}, "notes_on_the_results": {"notes": ["No barrier is given for interstitial F in all three directions, since the search in the learned potential failed to reach the saddle of a hop that may decide the barrier, and a second search, in PET-OMat, gave no sound path either. So DFT had no sound path to calculate. The search ran in the learned potential PET-MAD, in a supercell of 72 atoms that repeats every 10.3 Å, with the crystal's lattice held. The interstitial and its saddles were then relaxed again in a cell of 288 atoms (16.1 Å), whose energies are given. The potential has no notion of charge. The interstitial can rest in several forms. Form A is spread out, with 3 F atoms off their sites in place of 2, whose sites span 2.76 Å. Form B, which is 0.05 eV higher, is a pair of F atoms 2.34 Å apart that share one F1 site. Form C, which is 0.01 eV lower, is at (0.67, 0.33, 0.09), with 3 La at 2.57 Å and 4 F at 2.34 to 2.56 Å. Form D, which is 0.01 eV lower, is a pair of F atoms 2.36 Å apart that share one F3 site. Form E, which is 0.01 eV higher, is spread out, with 3 F atoms off their sites in place of 2, whose sites span 2.84 Å. Energies are counted from the interstitial's lowest form. The interstitial's lowest hops are one from form A to form B, in which 2 atoms move together, by 1.11 and 1.09 Å, with its saddle at 0.07 eV; one from form C to form E, in which 2 atoms move, but not in step, by 1.06 and 0.77 Å, at 0.07 eV; one from form A to form A, in which 5 atoms move, but not in step, by 1.70, 1.45, 1.45, 0.77 and 0.77 Å, at 0.07 eV; one from form C to form D, in which 2 atoms move together, by 1.20 and 0.85 Å, at 0.08 eV; one from form A to form A, in which 5 atoms move together, by 1.42, 1.11, 1.11, 0.77 and 0.77 Å, at 0.11 eV. Of 55 candidate hops, 25 were followed to a saddle, and 14 of those proved to be several hops in a row. The search dropped 24 of the 55 beforehand, for lying over about 5 eV halfway or for sliding to another resting place. As the potential relaxes them, without DFT, the hops that it followed to a saddle cross the crystal in all three directions at 0.11 eV, which is at best an upper limit. That figure doesn't count as a value. Halfway along, and roughly relaxed by the potential in the smaller cell, one hop whose saddle wasn't reached lies at 0.19 eV. The search broke down there, so that is no result. The search was then repeated with PET-OMat as the potential. As the potential relaxes them, without DFT, the hops that it followed to a saddle cross the crystal in all three directions at 0.14 eV, which is at best an upper limit. That figure doesn't count as a value. Halfway along, and roughly relaxed by the potential in the smaller cell, one hop whose saddle wasn't reached lies at 0.16 eV. The search broke down there, so that is no result. Every barrier, place, length and energy here, but the perfect crystal's, comes from structures that the learned potential relaxed and DFT didn't. Fixed settings of the search for hops, unless a run says otherwise: BFGS relaxes the defect's forms to 0.015 eV/Å or for 150 steps, whichever comes first. Each hop is first relaxed halfway along, in up to 5 of the roomiest ways past the atoms in between. Only hops that may bear on a barrier, and a few more, get a band, by one of those ways. Another way gets one only if its middle lies below that band's top, so a lower way can be missed. A band starts with 5 to 9 images between its ends, and has springs of 1 eV/Å² and the improved tangent. FIRE moves it to 0.3 eV/Å or for 25 steps, and then, with its top image climbing and looser limits for the others, to 0.04 eV/Å or for 80 steps. A band that passes a resting place is split there. A top image that hasn't settled is then moved on its own, by BFGS. A hop is given up if its ends relax to other places, if over 0.12 eV/Å is left on its top image, or if an atom jumps over 2.2 Å between images. In a larger cell BFGS relaxes each form and saddle to 0.01 eV/Å or for 110 steps, with a saddle kept from moving along its unstable mode, or along its band if none is found. It counts as lost there if its fastest atom's distance to one of its 4 nearest neighbours changes by over 0.3 Å. Any band still running 120 minutes into the search is stopped, and so is any relaxation at 180 minutes. Fixed settings of the denser bands in PET-MAD: up to 12 hops that still have no saddle, and may decide the easiest path or the barrier that was asked for, get such bands from two starts, and keep the lower. Those have 7 to 35 images between their ends, whatever number the run has set, and springs of 5 eV/Å². FIRE moves them whole for up to 250 steps, and only then do their top images climb, by BFGS. They are given up 220 minutes into the search, and in this potential the search's other two limits on time are 180 minutes longer than usual. In the supercell the potential has 0.07 eV for the saddle that limits its own easiest path, and on the same structures, with no atom moved, a second potential, PET-OMat, has 0.06 eV."]}, "run_times": {"this_calculation": ["The learned potential PET-MAD, relaxations and nudged elastic bands for an interstitial's hops, then single points of the smaller cell in PET-OMat (73 atoms, at least 25 paths, minima and saddles relaxed again with 289 atoms): 42 min on 16 vCPUs (AMD EPYC).", "The learned potential PET-OMat, relaxations and nudged elastic bands for an interstitial's hops, then single points of the smaller cell in PET-MAD (73 atoms, at least 18 paths, minima and saddles relaxed again with 289 atoms): 29 min on 16 vCPUs (AMD EPYC).", "Together these used 19 vCPU-hours."]}}